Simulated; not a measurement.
{"formula": "LaCoAl", "space_group": "Pnma", "property": "magnetic ground state among collinear orders", "method": {"name": "r²SCAN", "program": "dft", "known_error": "On metals of V to Ni other than oxides and halides in our tests, it told rightly whether a magnet has a net moment or is an antiferromagnet in 82 of 96, made strong magnets' net moments 14% too large on average, and gave moments to 13 of 22 that have no magnetic order. Its competing phases and elements may have used any of our builds. Put on one zero, their energies agreed within 0.13 meV per atom in nine of ten, but about one magnetic run in fifty ended in another state."}, "notes": ["The moments are spins alone, and a site's is that within a sphere whose radius is about 0.4 of its atom's shortest bond.", "r²SCAN puts the magnetic metals Cr, Fe and Co too low in energy beside many of their compounds, so one that has been made can seem unstable, most of all where that element is among its competing phases.", "Plain r²SCAN's moments in the antiferromagnetic metals that we tested were about right where the measured ones are large, but 1 to 2 μB too high where those are about 2 μB or less. Plain r²SCAN also gives moments, small or large, to many metals that have no magnetic order."], "caution": "Some of these results are doubtful; see the notes after them.", "structure": {"cell": {"a": 6.877, "b": 4.185, "c": 8.06}, "sites": [["La", "4c", 0.0423, 0.25, 0.1747], ["Co", "4c", 0.2721, 0.25, 0.8758], ["Al", "4c", 0.123, 0.25, 0.5546]], "relaxed_in": "r²SCAN", "starting_structure": "a calculated one from the Alexandria database"}, "values": {"magnetic_order": "antiferromagnetic", "kind_of_order_is_decided_in_this_method": false, "net_moment_μB_per_formula_unit": 0.0, "site_moments_μB": {"Co": [0.46, -0.46]}, "list_of_orders": [{"order": "spins opposed in half of the Co–Co pairs at 3.99 Å, all at 4.19 Å and half at 6.94 Å", "energy_meV_per_magnetic_atom": -1.1}, {"order": "the ground state's order (spins opposed in none of the Co–Co pairs at 3.99 Å, all at 4.19 Å and all at 6.94 Å)", "energy_meV_per_magnetic_atom": -1.1}, {"order": "spins opposed in all of the Co–Co pairs at 3.99 Å, all at 4.19 Å and all at 6.94 Å", "energy_meV_per_magnetic_atom": -1.0}, {"order": "spins opposed in none of the Co–Co pairs at 3.99 Å, all at 4.19 Å and none at 6.94 Å (0.3 μB on Co)", "energy_meV_per_magnetic_atom": -0.5}, {"order": "no moments", "energy_meV_per_magnetic_atom": 0}]}, "ground_state": {"method": "r²SCAN", "program": "dft", "energy_above_hull_meV_per_atom": 140}, "notes_on_the_results": {"notes": ["By their coarse meshes of k-points, the list's energies can be several meV off.", "Another structure of this formula, one built by analogy with a form of CeCoAl, in space group C2/m, lies 87 meV per atom below the crystal.", "The magnetic order is undecided, since the lowest states are too close to rank with confidence. The values are for one of them. Spins are parallel out to 3.99 Å, and opposed in all of the Co–Co pairs at 4.19 Å and in half at 4.27 Å. The spins form (011) layers 0.9 to 2.8 Å apart, two up and two down. Only some starts reach its moments, and DFT often gives such a metal moments that the real one lacks, so this one's may not be real.", "This is the lowest state found from 15 collinear starts. The list's distances and energies, per Co, are from rougher runs with fewer k-points, on the structure relaxed from parallel spins. With the full k-points, and relaxed only where that promised a gain, this state lies 0.8 meV per Co below the state without moments. Relaxing this order promised next to no gain, so its structure is the one to which the parallel start relaxed. The order that is lowest in the list has no final run to set against this one, so the pattern of the opposed spins is in doubt."]}}